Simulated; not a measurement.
{"step": "Al(CH3CH(CH2)CH3)* → Al* + CH3CH(CH2)CH3*", "abbreviations": {"CH3CH(CH2)CH3": "isobutyl, C4H9"}, "face": "RhAl(110)", "about": "Part of a network of reactions for the thermal atomic layer deposition of RhAl on itself. The slab was cut from the crystal at rev-vdW-DF2's lattice (a = 2.990 Å), and is 6.4 Å thick, with its lowest 50% of atoms held and Al and Rh outermost. In rev-vdW-DF2 it had the lowest surface energy of 8 endings of 5 low-index faces that aren't polar, each in its smallest cell, at chemical potentials midway between those of the film's equilibria with its two neighbouring solids. In rev-vdW-DF2's tests of this slab with Cl, CO and an adatom, a finer k-mesh than the energies' moved an energy of adsorption by up to 0.04 eV (2.3%), a wider cell (where the site was the same) by 0.009 eV (0.5%), and more held layers by 0.06 eV (3.7%), where the percentages are of those energies' mean size.", "method": "Plane-wave PAW DFT in our DFT code. rev-vdW-DF2 made the structures and vibrations, from starts that learned potentials proposed, and r²SCAN+rVV10, optB88-vdW and RPBE are single points on those structures. optB88-vdW is close kin to rev-vdW-DF2, so their agreement shows little, and RPBE has no dispersion, so it binds large fragments too weakly. A star marks what is adsorbed. Each fragment is alone in its cell on a clean face, where a film that grows is crowded and rough. Energies are electronic, with no zero-point energy unless they say so. The slab is Al32Rh32, with its lowest 32 atoms held, in a cell of 1.01 nm² by 25 Å, with a dipole correction. Its k-mesh is 2×2 shifted for structures and 3×3 for energies, which are extrapolated from a Gaussian smearing of 0.2 eV. Each energy had a search for lower electronic states. rev-vdW-DF2's also tested for a magnet, and the other methods have spin only where it found one. Wavenumbers are with the slab held still, so by the reduced mass the stretch of a bond to one of its atoms is too low, by up to about half where that atom is much the lighter. Reactants and products are each at their lowest found, and apart, from runs that aren't among those timed here. Atoms count as bonded within 1.22 times the sum of their covalent radii plus 0.1 Å, and hollows of different stacking aren't told apart.", "search": "The learned potential PET-MAD began 18 scans and 40 guesses with the bonds half made, and refined the lowest, which it also tried at 24 other places. Another learned potential climbed from 32 copies of the lowest tops. DFT tried 2 of the lowest paths, and a lower one may exist. Moves between sites and conformers are taken to be faster than the step. One calculator jumped between all these structures, which is the likely cause of any warning on its trajectory's energy.", "known_errors": ["Against 15 barriers of small molecules on Ru, Rh, Ir and NiAl, derived from measurements (three are those of functionals that match molecular beams, one of them RPBE), the mean absolute error was 0.41 eV (46% of the mean size) in rev-vdW-DF2, 0.50 (55%) in r²SCAN+rVV10, 0.35 (39%) in optB88-vdW and 0.16 (18%) in RPBE. On average rev-vdW-DF2 put the 7 from the gas 0.56 eV (77%) too low, the 5 splittings on the surface 0.29 eV (31%) too low and the 3 recombinations 0.28 eV (22%) too high. In rev-vdW-DF2, 29 differences between them of over 0.2 eV (0.87 on average) were 58% off, and 86% had the right sign. So rev-vdW-DF2 missed our pass mark (0.2 eV and 25%, with differences under 50% off and 85% right in sign). RPBE met it. Trends between faces are barely tested. No measured case had a halogen, a precursor or a large ligand, or was on Mo or a silicide.", "In all 26 whole reactions that were checked against tabulated enthalpies (of metal halides, carbonyls and RuO₄), all four methods put the way from the gaseous precursor to the film too far uphill, by a mean 1.6 to 1.9 eV a molecule (47% to 57% of the mean size). Their spread doesn't show this error, and how it's shared among the steps is unknown.", "A random 162 steps were searched again on PET-MAD alone, about three times as hard and from another seed. In rev-vdW-DF2 its top was over 0.1 eV lower (about 14% of a typical barrier) in 24, and that much higher in 11. Only 10 of the lower ones were converged saddles that lead to the products, and those were at most 0.5 eV lower.", "As a test of the program alone, VASP made r²SCAN+rVV10 single points on the same structures for 1099 steps of smaller fragments without spin. Its barriers differed from our DFT code's by a mean 0.004 eV (0.6% of their mean size), and by at most 0.03."], "outcome": "The top is a saddle that was converged on DFT's forces, with a negative curvature along its mode. DFT relaxations from its two sides gave the structures before and after it. Those could stop at 0.05 eV/Å, so either may be a shelf and no true minimum.", "top_above_the_reactants_eV": {"rev-vdW-DF2": 1.38, "r²SCAN+rVV10": 1.47, "optB88-vdW": 1.41, "RPBE": 1.87, "range": "0.49 eV, 32% of their mean size (0.09 eV without RPBE)"}, "reaction_energy_eV": {"rev-vdW-DF2": 0.83, "r²SCAN+rVV10": 0.92, "optB88-vdW": 0.89, "RPBE": 1.3, "range": "0.47 eV, 48% of their mean size (0.09 eV without RPBE)", "signs": "agree"}, "rates": {"about": "By transition-state theory, at kT/h over the highest in free energy of the top and the two sides, with no tunnelling, diffusion or count of equivalent paths. Where two fragments meet, a constant is per site, and is to be multiplied by both coverages. The adsorbate's atoms vibrate harmonically on a rigid slab, with imaginary modes and those under 50 cm⁻¹ raised to that, which understates the entropy of what is loosely bound.", "°C": [200, 300, 400], "forward": {"rev-vdW-DF2_zero_point_change_to_the_top_eV": -0.07, "rev-vdW-DF2_prefactor_over_the_top_at_300_°C_per_s": "1.0e+12", "log10_rate_constant_per_s": {"rev-vdW-DF2": [-2.0, 0.5, 2.2], "r²SCAN+rVV10": [-3.0, -0.3, 1.5], "optB88-vdW": [-2.3, 0.2, 2.0], "RPBE": [-7.1, -3.8, -1.4], "range": [5.1, 4.3, 3.6], "range_without_RPBE": [1.0, 0.8, 0.7]}}, "backward": {"rev-vdW-DF2_zero_point_change_to_the_top_eV": -0.04, "rev-vdW-DF2_prefactor_over_the_top_at_300_°C_per_s": "2.7e+12", "log10_rate_constant_per_s": {"rev-vdW-DF2": [6.9, 7.9, 8.6], "r²SCAN+rVV10": [6.9, 7.9, 8.6], "optB88-vdW": [7.2, 8.1, 8.8], "RPBE": [6.7, 7.7, 8.4], "range": [0.5, 0.4, 0.4], "range_without_RPBE": [0.3, 0.2, 0.2]}}}, "in_rev-vdW-DF2": {"apart": {"Al(CH3CH(CH2)CH3)*": "Al to 2 Al and 2 Rh", "Al*": "Al to 2 Al and 2 Rh", "CH3CH(CH2)CH3*": "C to 1 Rh"}, "along_the_path": {"before": {"eV_against_the_top_on_the_structures_mesh": -1.32, "parting_Al1–C2_Å": 1.97, "bonded": "Al to 2 Al and 2 Rh"}, "top": {"eV_against_the_top_on_the_structures_mesh": 0.0, "parting_Al1–C2_Å": 2.64, "bonded": "Al to 2 Al and 2 Rh; C to 1 Al"}, "after": {"eV_against_the_top_on_the_structures_mesh": -0.19, "parting_Al1–C2_Å": 3.34, "bonded": "Al to 2 Al and 2 Rh; C to 1 Al and 1 Rh"}}, "at_the_top": {"bonds_to_the_slab_Å": {"Al1–Rh(s)": [2.4, 2.4], "Al1–Al(s)": [2.7, 2.88], "C2–Al(s)": [2.14]}, "own_bonds_Å": {"C2–C5": 1.54, "C5–C7": 1.54, "C5–C11": 1.52}, "bader_charge_e": 0.41, "bader_charges_e": {"Al1": 1.12, "C2": -0.64, "C5": 0.07, "C7": 0.03, "C11": 0.01}, "work_function_eV": {"clean": 5.05, "with_it": 4.29}, "d_band_centre_of_the_bonded_atoms_when_clean_eV": -1.61, "largest_move_of_a_slab_atom_Å": 0.23, "wavenumbers_cm-1": "113i 40 70 85 138 161 200 217 248 284 292 381 395 495 526 803 874 917 939 957 1027 1122 1130 1157 1285 1299 1321 1355 1358 1366 1417 1443 1444 2650 2768 2802 2854 2927 2948 2992 2996 3004", "structure_Å": "Al1 0.00 0.00 1.75; C2 2.24 -1.29 2.28; H3 2.03 -0.30 2.75; H4 3.36 -1.28 2.29; C5 1.76 -2.43 3.20; H6 0.70 -2.65 2.98; C7 1.86 -2.02 4.68; H8 1.52 -2.83 5.34; H9 2.90 -1.76 4.95; H10 1.23 -1.13 4.89; C11 2.56 -3.70 2.97; H12 2.17 -4.56 3.53; H13 3.63 -3.56 3.22; H14 2.52 -4.00 1.88; Al(s) -1.84 1.26 -0.08; Al(s) 1.78 -1.30 0.19; Rh(s) -0.91 -1.22 -0.11; Rh(s) 0.81 1.24 -0.14"}}, "run_times": ["a search for a fragment's poses with the learned potential PET-MAD (78 atoms): 737 s on 16 vCPUs (Intel Xeon).", "a search for a step's saddles with the learned potential PET-MAD (78 atoms): 1,371 s on 16 vCPUs (Intel Xeon).", "rev-vdW-DF2 search for a saddle and its ends in our DFT code, with the learned potential PET-MAD choosing the steps (78 atoms): 602 s on 16 vCPUs (Intel Xeon).", "rev-vdW-DF2 relaxation of a slab in our DFT code (64 atoms): 21 s on 16 vCPUs (AMD EPYC).", "rev-vdW-DF2 single point on a slab in our DFT code, with a search for lower electronic states, 3 runs (64 to 78 atoms): 12 to 668 s each on 16 vCPUs (AMD EPYC, Intel Xeon).", "r²SCAN+rVV10 single point on a slab in our DFT code, with a search for lower electronic states, 2 runs (64 to 78 atoms): 72 to 98 s each on 16 vCPUs (AMD EPYC).", "optB88-vdW single point on a slab in our DFT code, with a search for lower electronic states, 2 runs (64 to 78 atoms): 21 to 33 s each on 16 vCPUs (AMD EPYC).", "RPBE single point on a slab in our DFT code, with a search for lower electronic states, 2 runs (64 to 78 atoms): 18 to 32 s each on 16 vCPUs (AMD EPYC, Intel Xeon).", "searches for saddles and their ends with a learned potential, and not DFT (78 atoms): 25 s on one shared H100.", "rev-vdW-DF2 force constants of an adsorbate by finite differences in our DFT code, 3 runs (78 atoms): 325 to 416 s each on 16 vCPUs (AMD EPYC, Intel Xeon)."]}